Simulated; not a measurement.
{"formula": "La2Ir5Ge4", "space_group": "Fmmm", "property": "electric field gradients and quadrupole couplings", "method": {"name": "r²SCAN", "program": "dft", "known_error": "These runs use's own PAW data, which differ from the ground state's."}, "notes": ["The gradients are for atoms at rest. Vzz is the tensor's principal value of largest size. A coupling is the size of eQVzz/h, for the isotope's tabulated quadrupole moment Q (Stone, IAEA, INDC(NDS)-0833, 2021). A site's number counts its element's sites in the structure's order.", "Spin–orbit coupling is left out, which can move the gradients at and beside Ir. In our tests it moved some heavy elements' by next to nothing, and Bi's in Bi₂Se₃ by over half."], "caution": "Some of these results are doubtful; see the notes after them.", "structure": {"cell": {"a": 5.695, "b": 9.897, "c": 14.738}, "sites": [["La", "8i", 0, 0, 0.3725], ["Ir", "4a", 0, 0, 0], ["Ir", "8e", 0.25, 0.25, 0], ["Ir", "8f", 0.25, 0.25, 0.25], ["Ge", "16m", 0, 0.1615, 0.1285]], "relaxed_in": "r²SCAN", "starting_structure": "a calculated one from the Alexandria database"}, "values": {"sites": {"La": {"Vzz_1e21_V_per_m2": -8.52, "asymmetry": 0.81, "isotope": "139La", "quadrupole_coupling_size_MHz": 42.4, "highest_NQR_line_MHz": 8.45}, "Ir1": {"Vzz_1e21_V_per_m2": -7.15, "asymmetry": 0.4, "Vzz_axis": "along a", "isotope": "191Ir", "quadrupole_coupling_size_MHz": 141, "highest_NQR_line_MHz": 72.4}, "Ir2": {"Vzz_1e21_V_per_m2": -14.2, "asymmetry": 0.92, "Vzz_axis": "at 73° to its shortest bond (to Ge)", "isotope": "191Ir", "quadrupole_coupling_size_MHz": 281, "highest_NQR_line_MHz": 159}, "Ir3": {"Vzz_1e21_V_per_m2": -13.0, "asymmetry": 0.66, "Vzz_axis": "along a", "isotope": "191Ir", "quadrupole_coupling_size_MHz": 256, "highest_NQR_line_MHz": 137}, "Ge": {"Vzz_1e21_V_per_m2": -9.56, "asymmetry": 0.83, "isotope": "73Ge", "quadrupole_coupling_size_MHz": 45.3, "highest_NQR_line_MHz": 7.12}}}, "ground_state": {"method": "r²SCAN", "program": "dft", "energy_above_hull_meV_per_atom": 71, "magnetic_order": "none"}, "notes_on_the_results": {"notes": ["By Löwdin's projections in the DFT code, Ir1's d orbitals hold 8.04 electrons, and dxy + dx²−y² − (dxz + dyz)/2 − dz² is −0.23, with z along the axis of Vzz; Ir2's d orbitals hold 8.07 electrons, and dxy + dx²−y² − (dxz + dyz)/2 − dz² is −0.08, with z along the axis of Vzz; Ir3's d orbitals hold 8.15 electrons, and dxy + dx²−y² − (dxz + dyz)/2 − dz² is +0.16, with z along the axis of Vzz. These counts move charge from anions to cations, so they compare only between sites with like neighbours, and to about 0.03 electron. A positive imbalance makes Vzz more positive, but uneven p orbitals, which aren't counted, often outweigh it.", "The gradient at Ir1, Ir2 and Ir3 is less sure than the known error says.", "At La and Ge, a coarser mesh of k-points may change the gradient by up to a quarter, or by 0.04 × 10²¹ V/m² where it is small.", "Where the asymmetry is near 1, Vzz's sign and axis say little."]}, "run_times": {"this_property": ["r²SCAN single point with electric field gradients (11 atoms, 1,152 k-points): 71 s on 4 vCPUs (Intel Xeon).", "r²SCAN single point with electric field gradients on a coarser k-mesh as a check (11 atoms, 480 k-points): 21 s on 4 vCPUs (AMD EPYC).", "r²SCAN single point (11 atoms, 480 k-points): 14 s on 16 vCPUs (AMD EPYC).", "Together these used 9.9 vCPU-minutes."]}}